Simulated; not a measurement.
{"formula": "RbCeCo2Cl8", "space_group": "R-3", "property": "Bader charges", "method": {"name": "r²SCAN+U+rVV10 (U = 2.3 eV on Co), with Bader's analysis of the density", "program": "our DFT code", "known_error": "In our tests on over 100 crystals, our DFT code's and VASP's mean charges of an element differed by 0.01 e in the median, and by about 0.3 e at most, in perchlorates, where our DFT code's match a calculation with all the electrons."}, "notes": ["A Bader charge is not an oxidation state: in a salt it's usually smaller, and in an alloy it also counts how the atoms share the space.", "Our own script averages the atoms' charges, and gives any maximum of the density on a bond between two like atoms of a non-metal or metalloid to those atoms.", "The remaining notes are on the crystal's structure and ground state.", "r²SCAN leaves the 4f electron of trivalent Ce at the Fermi level, which can make an insulator a metal. A partly filled 4f shell has several states in r²SCAN, and a calculation can end in one that is up to 0.1 eV per atom above the lowest.", "Beside the open 4f shell of trivalent Ce, Eu or Yb, the gap in r²SCAN+U+rVV10 usually opens at the 4f levels, and was 4 to 8 times too narrow in our tests on five oxides.", "r²SCAN+U+rVV10 can choose the wrong magnetic order, or give one to a crystal that really has none."], "caution": "The crystal's structure or ground state is in some doubt; see the notes after the results.", "values": {"mean_charges_e": {"Rb": 0.9, "Ce": 2.11, "Co": 1.22, "Cl": -0.68}, "mean_basin_volumes_Å3": {"Rb": 29.8, "Ce": 20.1, "Co": 12.9, "Cl": 31.5}}, "structure": {"cell": {"a": 6.432, "c": 27.431}, "sites": [["Rb", "3a", 0, 0, 0], ["Ce", "3b", 0, 0, 0.5], ["Co", "6c", 0, 0, 0.2545], ["Cl", "6c", 0, 0, 0.3347], ["Cl", "18f", -0.0124, 0.3453, 0.4417]], "relaxed_in": "r²SCAN+U+rVV10 (U = 2.3 eV on Co)", "starting_structure": "a calculated one from the Alexandria database"}, "ground_state": {"method": "r²SCAN+U+rVV10", "program": "our DFT code", "energy_above_hull_meV_per_atom": 85, "magnetic_order": "ferromagnetic", "kind_of_order_is_decided_in_this_method": false}, "notes_on_the_results": {"notes": ["The remaining notes are on the crystal's structure and ground state.", "The magnetic order is undecided, since the lowest states are too close to rank with confidence."]}, "run_times": {"this_property": ["Our DFT code, r²SCAN+U+rVV10 single point with Bader charges (12 atoms, 196 k-points, spin-polarised): 83 s on 16 vCPUs (Intel Xeon)."]}}